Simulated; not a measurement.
{"formula": "Ta2Nb2Pd", "space_group": "Fmmm", "property": "orbital make-up of the electronic states", "method": {"name": "r²SCAN, with Löwdin's projections of the states", "program": "our DFT code", "known_error": "In our tests on 61 crystals, our DFT code and VASP agreed within 0.05 eV on a centre and 1 point on a share nine times in ten, but another choice of orbitals often changes a share by 10 to 60% of itself, and typically moves a centre by 0.1 eV, or by 0.3 for an early metal's d and 0.7 for a metal's p."}, "notes": ["Our DFT code projects the states on free atoms' orbitals, made orthogonal by Löwdin's method, and our own script averages over energy, so counts and shares are approximate.", "A shell's centre is the mean energy of the middle 80% of its filled states, over all its element's atoms, and its marks are the means around their 10% and 90% points. Its count includes its share of the bonds, so a formally empty shell has one too.", "Energies are from the Fermi level, and states are counted down to −12 eV, or −17 for Ta 5d and Nb 4d. A shell may have gaps between its marks, so its centre is a mean and needn't be a level. Weight in a distant band can pull a mark far out, and the centre too.", "Densities of states are of both spins, and are converged to about 5%, except beside narrow peaks and in dips. Those at the Fermi level are averaged over about 0.1 eV, so beside a steep edge they take in its tail.", "The rest of the states lies in shells that aren't named, such as most elements' outer s, or in no orbital, as between the atoms. Most metals' empty p shells aren't projected on, so their neighbours' counts and shares take in part of that weight.", "These states are calculated without spin–orbit coupling, which would split Ta 5d."], "structure": {"cell": {"a": 3.394, "b": 4.536, "c": 22.534}, "sites": [["Ta", "8i", 0, 0, 0.1983], ["Nb", "8i", 0, 0, 0.4037], ["Pd", "4a", 0, 0, 0]], "relaxed_in": "r²SCAN", "starting_structure": "a calculated one, made by putting other elements into a structure from the Materials Project or the Crystallography Open Database and relaxing it with the learned potential PET-OMat"}, "values": {"filled_shells": {"Ta 5d": {"electrons_per_atom": 4.0, "centre_eV": -1.76, "lower_mark_eV": -3.7, "upper_mark_eV": -0.4}, "Nb 4d": {"electrons_per_atom": 4.2, "centre_eV": -1.92, "lower_mark_eV": -4.3, "upper_mark_eV": -0.4}, "Pd 4d": {"electrons_per_atom": 9.2, "centre_eV": -3.44, "lower_mark_eV": -4.7, "upper_mark_eV": -1.4}}, "states_at_the_fermi_level_per_eV_per_atom": 1.06, "mean_states_per_eV_per_atom_in_ranges_from_the_fermi_level": {"−1.5 to 0 eV": 1.25, "−0.3 to 0 eV": 1.15, "0 to 0.3 eV": 0.87, "0 to 1.5 eV": 0.64}, "shares_at_the_fermi_level_percent": {"Ta 5d": 41, "Nb 4d": 40, "Pd 4d": 6, "the rest": 14}, "states_at_the_fermi_level_per_eV_per_atom_of_its_element": {"Ta 5d": 1.09, "Nb 4d": 1.05, "Pd 4d": 0.31}}, "ground_state": {"method": "r²SCAN", "program": "our DFT code", "energy_above_hull_meV_per_atom": 41, "magnetic_order": "none"}, "notes_on_the_results": {"notes": ["Within 1.5 eV of the Fermi level the density of states, per eV and atom and averaged over about 0.1 eV, is highest (1.36) at the lower end of that range. Within 1.5 eV of the Fermi level it is lowest (0.52) at +0.75 eV."]}, "run_times": {"this_property": ["Our DFT code, r²SCAN single point with density of states (5 atoms, 13×13×13 k-mesh, 24×24×24 k-mesh for the density of states): 42 s on 16 vCPUs (AMD EPYC)."]}}